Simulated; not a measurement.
{"formula": "Pd5Ag", "space_group": "Cmmm", "property": "Bader charges", "method": {"name": "r²SCAN, with Bader's analysis of the density", "program": "our DFT code", "known_error": "In our tests on over 100 crystals, our DFT code's and VASP's mean charges of an element differed by 0.01 e in the median, and by about 0.3 e at most, in perchlorates, where our DFT code's match a calculation with all the electrons."}, "notes": ["A Bader charge is not an oxidation state: in a salt it's usually smaller, and in an alloy it also counts how the atoms share the space.", "Our own script averages the atoms' charges, and gives any maximum of the density on a bond between two like atoms of a non-metal or metalloid to those atoms.", "Electrons between the atoms, as in an electride, count as an atom's unless the density has a maximum there."], "caution": "The crystal's structure or ground state is in some doubt; see the notes after the results.", "structure": {"cell": {"a": 3.937, "b": 11.882, "c": 3.923}, "sites": [["Pd", "2a", 0, 0, 0], ["Pd", "4i", 0, 0.3315, 0], ["Pd", "4j", 0, 0.167, 0.5], ["Ag", "2c", 0.5, 0, 0.5]], "relaxed_in": "r²SCAN", "starting_structure": "a calculated one from the Alexandria database"}, "values": {"mean_charges_e": {"Pd": -0.03, "Ag": 0.16}, "mean_basin_volumes_Å3": {"Pd": 15.4, "Ag": 14.8}}, "ground_state": {"method": "r²SCAN", "program": "our DFT code", "energy_above_hull_meV_per_atom": 11, "magnetic_order": "ferromagnetic", "kind_of_order_is_decided_in_this_method": false}, "notes_on_the_results": {"notes": ["The remaining notes are on the crystal's structure and ground state.", "The magnetic order is undecided, since the lowest states are too close to rank with confidence. DFT often gives a metal weak moments that the real one lacks, so this one's may not be real."]}, "run_times": {"this_property": ["Our DFT code, r²SCAN single point with Bader charges (6 atoms, 972 k-points, spin-polarised): 72 s on 4 vCPUs (AMD EPYC)."]}}